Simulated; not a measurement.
{"pair": "Ne–Ru", "atomic_numbers": [10, 44], "series": ["Short-range repulsion between Ne and another atom", "Short-range repulsion between Ru and another atom"], "about": "The energy of two neutral atoms as they're pushed together, over that of the separate atoms in the same method. It sets how an ion scatters and slows in plasma etching, sputtering and implantation. Each value is that of the lowest electronic state found with the nuclei at rest. A real collision can be too fast to stay in that state, and can eject electrons, and in a solid the neighbours change the last few eV.", "method": "All-electron calculations in PySCF, spin-unrestricted, with scalar relativity (spin-free X2C), Gaussian nuclei, density fitting and no spin–orbit coupling. The basis is Dyall's uncontracted all-electron triple-zeta one, to which we added even-tempered diffuse functions, and d and f functions in its gaps. It has no counterpoise correction. Of the functionals, r²SCAN is the main one, and only ωB97M-V has a term for dispersion.", "search": "At each distance r²SCAN searched the spins and the numbers of filled σ, π, δ and φ orbitals, in the like double-zeta basis, with real orbitals and the symmetry C2v. It moved one electron at a time, tried the neighbouring distances' configurations and orbitals, and tried opposite spins on the two atoms. The other methods ranked up to twelve of its configurations within 2 eV of its lowest, in that basis. Its own lowest few and each of theirs were then run in the triple-zeta basis, where each method gives its lowest. They all start from r²SCAN's orbitals, so they can miss a state that it puts higher or lacks, as where Hartree–Fock would part the two spins further, or slide into another of the same symmetry. No solution's stability was tested, so one may be a saddle point, and too high. For each free atom, up to eight within 2 eV were run in every method. A d-block atom was also run from every high-spin filling of its s and d orbitals, and of their hybrids. Under about 100 eV, Hartree–Fock then made a like search of its own for the pair, and gives the lower of its two results. MP2 and CCSD(T) weren't run on that search's states.", "correlated_methods": "CCSD(T) is unrestricted MP2 in the triple-zeta basis, plus the difference between CCSD(T) and MP2 in the double-zeta one, without its highest empty orbitals. For the pair it's the lowest over the configurations that are lowest in r²SCAN, ωB97M-V or MP2. A run with an amplitude over 0.6 has broken down, and isn't counted, for the pair or for an atom. CCSD(T) also needs the same Hartree–Fock determinant in both bases. So under 100 eV it isn't given where a jump in the difference between their MP2 correlation energies suggests otherwise, as at about 0.2% of points. MP2 and CCSD(T) correlate the outer 34 of the 54 electrons, and are given only at distances where a gap still lies between those and the rest. In MP2 tests of four heavy pairs that freeze shallow shells, that raised the repulsion by up to 4% at 20 to 110 eV, and by up to 16% at a few eV.", "formulas": "ZBL, Kr–C and Molière aren't calculations of this pair. They're the general screened Coulomb formulas that simulators of sputtering and implantation use, with the last two on Firsov's screening length, as in SDTrimSP's manual (Mutzke et al., report IPP 2019-02).", "numerical_checks": "A sample of 89 pairs was searched again, about twice as widely. Atoms with open d shells are the hardest to search, and there is one such atom in 39 of those pairs, and two in 14. Of the sample's 1845 distances, the second search was over 0.05 eV lower at 5 (at worst by 0.08 eV, for Mg–La at 2.2 Å, or 4% of its energy of 2.11 eV), and the first at 4 (at worst by 0.12 eV, for Br–Zr at 2 Å, or 7.1% of its energy of -1.67 eV). At 24 test geometries of 12 pairs, a much finer grid, exact integrals on the same density, and dropping fewer nearly dependent functions each moved r²SCAN's repulsion by at most 0.004 eV, and at most 0.7%.", "lab_check": "This sort of pair hasn't been checked against measurements, which we have only for pairs of noble gases. Pairs of noble gases missed our check against 26 curves of 14 pairs, which were fitted to the scattering of fast beams between 1954 and 1974, and mostly come from one review (Leonas, Sov. Phys. Usp. 15, 266 (1973)). At the middles of those curves, from 0.4 to 78 eV, r²SCAN's closest approach is off by a mean 5.4% (the mark was 5%, the signed mean is +3.7% and the worst 13%), CCSD(T)'s by 5.4% and the ZBL formula's by 9.7%. In its changes between pairs, of a mean 0.61 Å, r²SCAN is off by 21% (the mark was a third), with the right sign in 219 of the 222 over 0.1 Å.", "free_atoms_in_r²SCAN": {"Ne": {"spin": 0, "highest_filled_level_eV": -13.97}, "Ru": {"spin": 4, "highest_filled_level_eV": -4.29}}, "energies_eV": [{"distance_Å": 0.2, "r²SCAN": 8281.9, "LDA": 8268.0, "PBE0": 8280.2, "ωB97M-V": 8282.9, "Hartree–Fock": 8291.9, "ZBL": 8167.4, "Kr–C": 8087.9, "Molière": 7838.6}, {"distance_Å": 0.25, "r²SCAN": 5121.4, "LDA": 5110.0, "PBE0": 5119.9, "ωB97M-V": 5122.2, "Hartree–Fock": 5129.1, "MP2": 5123.9, "CCSD(T)": 5125.6, "ZBL": 5070.4, "Kr–C": 5066.6, "Molière": 5005.5}, {"distance_Å": 0.3, "r²SCAN": 3333.2, "LDA": 3323.2, "PBE0": 3331.9, "ωB97M-V": 3333.7, "Hartree–Fock": 3339.0, "MP2": 3333.9, "CCSD(T)": 3335.0, "ZBL": 3329.3, "Kr–C": 3358.0, "Molière": 3412.2}, {"distance_Å": 0.35, "r²SCAN": 2280.5, "LDA": 2271.7, "PBE0": 2279.4, "ωB97M-V": 2281.0, "Hartree–Fock": 2285.5, "MP2": 2281.1, "CCSD(T)": 2281.9, "ZBL": 2278.7, "Kr–C": 2316.0, "Molière": 2435.2}, {"distance_Å": 0.4, "r²SCAN": 1628.5, "LDA": 1620.7, "PBE0": 1627.6, "ωB97M-V": 1629.0, "Hartree–Fock": 1633.1, "MP2": 1629.0, "CCSD(T)": 1629.7, "ZBL": 1611.0, "Kr–C": 1646.1, "Molière": 1796.1}, {"distance_Å": 0.45, "r²SCAN": 1194.4, "LDA": 1187.6, "PBE0": 1193.6, "ωB97M-V": 1194.8, "Hartree–Fock": 1198.3, "MP2": 1194.6, "CCSD(T)": 1195.2, "ZBL": 1169.2, "Kr–C": 1198.4, "Molière": 1357.0}, {"distance_Å": 0.5, "r²SCAN": 878.0, "LDA": 872.4, "PBE0": 877.1, "ωB97M-V": 878.0, "Hartree–Fock": 879.7, "MP2": 877.8, "CCSD(T)": 877.9, "ZBL": 867.1, "Kr–C": 889.9, "Molière": 1043.9}, {"distance_Å": 0.6, "r²SCAN": 477.1, "LDA": 472.8, "PBE0": 476.2, "ωB97M-V": 476.8, "Hartree–Fock": 477.2, "MP2": 476.3, "CCSD(T)": 476.3, "ZBL": 501.8, "Kr–C": 514.8, "Molière": 641.7}, {"distance_Å": 0.7, "r²SCAN": 273.7, "LDA": 270.1, "PBE0": 273.0, "ωB97M-V": 273.2, "Hartree–Fock": 273.9, "MP2": 273.0, "CCSD(T)": 272.9, "ZBL": 305.9, "Kr–C": 313.1, "Molière": 408.3}, {"distance_Å": 0.8, "r²SCAN": 167.5, "LDA": 164.0, "PBE0": 167.0, "ωB97M-V": 167.0, "Hartree–Fock": 168.9, "MP2": 167.3, "CCSD(T)": 167.2, "ZBL": 193.7, "Kr–C": 198.0, "Molière": 266.0}, {"distance_Å": 0.9, "r²SCAN": 106.7, "LDA": 103.6, "PBE0": 106.3, "ωB97M-V": 106.4, "Hartree–Fock": 109.3, "MP2": 106.6, "CCSD(T)": 106.8, "ZBL": 126.4, "Kr–C": 128.9, "Molière": 176.2}, {"distance_Å": 1.0, "r²SCAN": 68.98, "LDA": 66.21, "PBE0": 68.76, "ωB97M-V": 68.89, "Hartree–Fock": 71.72, "MP2": 68.91, "CCSD(T)": 69.16, "ZBL": 84.5, "Kr–C": 85.94, "Molière": 118.3}, {"distance_Å": 1.1, "r²SCAN": 44.66, "LDA": 42.17, "PBE0": 44.52, "ωB97M-V": 44.62, "Hartree–Fock": 47.37, "MP2": 44.5, "CCSD(T)": 44.79, "ZBL": 57.63, "Kr–C": 58.32, "Molière": 80.18}, {"distance_Å": 1.2, "r²SCAN": 28.89, "LDA": 26.69, "PBE0": 28.82, "ωB97M-V": 28.86, "Hartree–Fock": 31.45, "MP2": 28.69, "CCSD(T)": 28.95, "ZBL": 39.99, "Kr–C": 40.15, "Molière": 54.82}, {"distance_Å": 1.3, "r²SCAN": 18.77, "LDA": 16.87, "PBE0": 18.78, "ωB97M-V": 18.74, "Hartree–Fock": 21.15, "MP2": 18.58, "CCSD(T)": 18.79, "ZBL": 28.19, "Kr–C": 27.94, "Molière": 37.74}, {"distance_Å": 1.4, "r²SCAN": 12.32, "LDA": 10.73, "PBE0": 12.41, "ωB97M-V": 12.23, "Hartree–Fock": 14.24, "MP2": 12.16, "CCSD(T)": 12.31, "ZBL": 20.16, "Kr–C": 19.63, "Molière": 26.14}, {"distance_Å": 1.5, "r²SCAN": 8.023, "LDA": 6.727, "PBE0": 8.148, "ωB97M-V": 7.886, "Hartree–Fock": 9.688, "MP2": 8.12, "CCSD(T)": 8.108, "ZBL": 14.6, "Kr–C": 13.89, "Molière": 18.2}, {"distance_Å": 1.6, "r²SCAN": 5.359, "LDA": 4.239, "PBE0": 5.501, "ωB97M-V": 5.171, "Hartree–Fock": 6.601, "MP2": 5.346, "CCSD(T)": 5.385, "ZBL": 10.71, "Kr–C": 9.885, "Molière": 12.73}, {"distance_Å": 1.8, "r²SCAN": 2.572, "LDA": 1.795, "PBE0": 2.696, "ωB97M-V": 2.399, "Hartree–Fock": 3.042, "MP2": 2.651, "CCSD(T)": 2.666, "ZBL": 5.952, "Kr–C": 5.08, "Molière": 6.294}, {"distance_Å": 2.0, "r²SCAN": 1.161, "LDA": 0.842, "PBE0": 1.276, "ωB97M-V": 1.189, "Hartree–Fock": 1.51, "MP2": 1.281, "CCSD(T)": 1.254, "ZBL": 3.437, "Kr–C": 2.65, "Molière": 3.152}, {"distance_Å": 2.2, "r²SCAN": 0.55, "LDA": 0.332, "PBE0": 0.643, "ωB97M-V": 0.571, "Hartree–Fock": 0.815, "MP2": 0.658, "CCSD(T)": 0.633, "ZBL": 2.049, "Kr–C": 1.398, "Molière": 1.594}, {"distance_Å": 2.4, "r²SCAN": 0.269, "LDA": 0.116, "PBE0": 0.339, "ωB97M-V": 0.289, "Hartree–Fock": 0.471, "MP2": 0.356, "CCSD(T)": 0.338, "ZBL": 1.254, "Kr–C": 0.744, "Molière": 0.813}, {"distance_Å": 2.6, "r²SCAN": 0.132, "LDA": 0.022, "PBE0": 0.183, "ωB97M-V": 0.153, "Hartree–Fock": 0.286, "MP2": 0.196, "CCSD(T)": 0.186, "ZBL": 0.783, "Kr–C": 0.399, "Molière": 0.418}, {"distance_Å": 2.8, "r²SCAN": 0.062, "LDA": -0.018, "PBE0": 0.098, "ωB97M-V": 0.083, "Hartree–Fock": 0.178, "MP2": 0.107, "CCSD(T)": 0.103, "ZBL": 0.497, "Kr–C": 0.215, "Molière": 0.216}, {"distance_Å": 3.0, "r²SCAN": 0.026, "LDA": -0.033, "PBE0": 0.051, "ωB97M-V": 0.044, "Hartree–Fock": 0.113, "MP2": 0.056, "CCSD(T)": 0.056, "ZBL": 0.32, "Kr–C": 0.117, "Molière": 0.112}], "closest_approach": {"about": "The turning point of a head-on collision with that energy in the centre-of-mass frame, by interpolating each method's energies.", "values": [{"energy_eV": 1, "distance_Å": {"r²SCAN": 2.039, "LDA": 1.957, "PBE0": 2.069, "ωB97M-V": 2.048, "Hartree–Fock": 2.131, "MP2": 2.072, "CCSD(T)": 2.064, "ZBL": 2.495, "Kr–C": 2.306, "Molière": 2.338}, "formulas'_errors_in_%_of_r²SCAN's_distance": {"ZBL": 22.4, "Kr–C": 13.1, "Molière": 14.7}, "of_the_methods_but_Hartree–Fock": {"spread_in_%_of_r²SCAN's_distance": 5.7, "against_ZBL": "all stop the atoms closer together"}}, {"energy_eV": 3, "distance_Å": {"r²SCAN": 1.759, "LDA": 1.678, "PBE0": 1.77, "ωB97M-V": 1.74, "Hartree–Fock": 1.804, "MP2": 1.765, "CCSD(T)": 1.767, "ZBL": 2.052, "Kr–C": 1.962, "Molière": 2.014}, "formulas'_errors_in_%_of_r²SCAN's_distance": {"ZBL": 16.7, "Kr–C": 11.5, "Molière": 14.5}, "of_the_methods_but_Hartree–Fock": {"spread_in_%_of_r²SCAN's_distance": 5.3, "against_ZBL": "all stop the atoms closer together"}}, {"energy_eV": 10, "distance_Å": {"r²SCAN": 1.448, "LDA": 1.415, "PBE0": 1.451, "ωB97M-V": 1.446, "Hartree–Fock": 1.492, "MP2": 1.448, "CCSD(T)": 1.45, "ZBL": 1.623, "Kr–C": 1.597, "Molière": 1.668}, "formulas'_errors_in_%_of_r²SCAN's_distance": {"ZBL": 12.0, "Kr–C": 10.2, "Molière": 15.2}, "of_the_methods_but_Hartree–Fock": {"spread_in_%_of_r²SCAN's_distance": 2.5, "against_ZBL": "all stop the atoms closer together"}}, {"energy_eV": 30, "distance_Å": {"r²SCAN": 1.191, "LDA": 1.175, "PBE0": 1.191, "ωB97M-V": 1.191, "Hartree–Fock": 1.212, "MP2": 1.19, "CCSD(T)": 1.192, "ZBL": 1.282, "Kr–C": 1.28, "Molière": 1.362}, "formulas'_errors_in_%_of_r²SCAN's_distance": {"ZBL": 7.6, "Kr–C": 7.5, "Molière": 14.4}, "of_the_methods_but_Hartree–Fock": {"spread_in_%_of_r²SCAN's_distance": 1.5, "against_ZBL": "all stop the atoms closer together"}}, {"energy_eV": 100, "distance_Å": {"r²SCAN": 0.915, "LDA": 0.908, "PBE0": 0.914, "ωB97M-V": 0.914, "Hartree–Fock": 0.921, "MP2": 0.915, "CCSD(T)": 0.915, "ZBL": 0.958, "Kr–C": 0.962, "Molière": 1.043}, "formulas'_errors_in_%_of_r²SCAN's_distance": {"ZBL": 4.7, "Kr–C": 5.2, "Molière": 14.0}, "of_the_methods_but_Hartree–Fock": {"spread_in_%_of_r²SCAN's_distance": 0.8, "against_ZBL": "all stop the atoms closer together"}}, {"energy_eV": 300, "distance_Å": {"r²SCAN": 0.683, "LDA": 0.68, "PBE0": 0.682, "ωB97M-V": 0.682, "Hartree–Fock": 0.683, "MP2": 0.682, "CCSD(T)": 0.682, "ZBL": 0.704, "Kr–C": 0.709, "Molière": 0.771}, "formulas'_errors_in_%_of_r²SCAN's_distance": {"ZBL": 3.1, "Kr–C": 3.9, "Molière": 13.0}, "of_the_methods_but_Hartree–Fock": {"spread_in_%_of_r²SCAN's_distance": 0.3, "against_ZBL": "all stop the atoms closer together"}}, {"energy_eV": 1000, "distance_Å": {"r²SCAN": 0.4789, "LDA": 0.4779, "PBE0": 0.4788, "ωB97M-V": 0.4789, "Hartree–Fock": 0.4793, "MP2": 0.4789, "CCSD(T)": 0.479, "ZBL": 0.4757, "Kr–C": 0.48, "Molière": 0.508}, "formulas'_errors_in_%_of_r²SCAN's_distance": {"ZBL": -0.7, "Kr–C": 0.2, "Molière": 6.2}, "of_the_methods_but_Hartree–Fock": {"spread_in_%_of_r²SCAN's_distance": 0.2, "against_ZBL": "all stop the atoms farther apart"}}, {"energy_eV": 3000, "distance_Å": {"r²SCAN": 0.3133, "LDA": 0.3129, "PBE0": 0.3132, "ωB97M-V": 0.3133, "Hartree–Fock": 0.3135, "MP2": 0.3133, "CCSD(T)": 0.3134, "ZBL": 0.3133, "Kr–C": 0.3147, "Molière": 0.3184}, "formulas'_errors_in_%_of_r²SCAN's_distance": {"ZBL": 0.0, "Kr–C": 0.4, "Molière": 1.6}, "of_the_methods_but_Hartree–Fock": {"spread_in_%_of_r²SCAN's_distance": 0.2, "against_ZBL": "they disagree on the sign"}}]}, "momentum_transfer_cross_section": {"about": "The classical scattering integral of 1 − cos θ over the impact area, at that energy in the centre-of-mass frame, by our own quadrature. A calculated curve counts only where it's positive, so the pair's attraction is left out. The nuclear stopping is the energy that the moving atom loses to one at rest, integrated over the impact area, and so is that area times half its loss in a head-on collision. It's for the elements' mean masses, and leaves out electronic stopping.", "values": [{"energy_eV": 100, "area_Å²": {"r²SCAN": 3.12, "LDA": 3.07, "PBE0": 3.11, "ωB97M-V": 3.12, "Hartree–Fock": 3.18, "MP2": 3.12, "CCSD(T)": 3.12, "ZBL": 3.46, "Kr–C": 3.49, "Molière": 4.06}, "formulas'_errors_in_%_of_r²SCAN's_area": {"ZBL": 10.9, "Kr–C": 11.9, "Molière": 30.0}, "nuclear_stopping": {"Ne on Ru": {"energy_in_the_laboratory_eV": 120, "eV_Å²": {"r²SCAN": 104.0, "ZBL": 115.0}}, "Ru on Ne": {"energy_in_the_laboratory_eV": 601, "eV_Å²": {"r²SCAN": 520.0, "ZBL": 577.0}}}}, {"energy_eV": 300, "area_Å²": {"r²SCAN": 1.8, "LDA": 1.78, "PBE0": 1.8, "ωB97M-V": 1.8, "Hartree–Fock": 1.81, "MP2": 1.8, "CCSD(T)": 1.8, "ZBL": 1.94, "Kr–C": 1.97, "Molière": 2.33}, "formulas'_errors_in_%_of_r²SCAN's_area": {"ZBL": 7.6, "Kr–C": 9.1, "Molière": 29.5}, "nuclear_stopping": {"Ne on Ru": {"energy_in_the_laboratory_eV": 360, "eV_Å²": {"r²SCAN": 180.0, "ZBL": 194.0}}, "Ru on Ne": {"energy_in_the_laboratory_eV": 1803, "eV_Å²": {"r²SCAN": 901.0, "ZBL": 970.0}}}}, {"energy_eV": 1000, "area_Å²": {"r²SCAN": 0.915, "LDA": 0.911, "PBE0": 0.914, "ωB97M-V": 0.915, "Hartree–Fock": 0.914, "MP2": 0.914, "CCSD(T)": 0.914, "ZBL": 0.929, "Kr–C": 0.945, "Molière": 1.09}, "formulas'_errors_in_%_of_r²SCAN's_area": {"ZBL": 1.5, "Kr–C": 3.3, "Molière": 19.7}, "nuclear_stopping": {"Ne on Ru": {"energy_in_the_laboratory_eV": 1200, "eV_Å²": {"r²SCAN": 305.0, "ZBL": 309.0}}, "Ru on Ne": {"energy_in_the_laboratory_eV": 6008, "eV_Å²": {"r²SCAN": 1530.0, "ZBL": 1550.0}}}}, {"energy_eV": 3000, "area_Å²": {"r²SCAN": 0.429, "LDA": 0.428, "PBE0": 0.429, "ωB97M-V": 0.43, "Hartree–Fock": 0.43, "MP2": 0.429, "CCSD(T)": 0.43, "ZBL": 0.426, "Kr–C": 0.433, "Molière": 0.465}, "formulas'_errors_in_%_of_r²SCAN's_area": {"ZBL": -0.7, "Kr–C": 0.8, "Molière": 8.4}, "nuclear_stopping": {"Ne on Ru": {"energy_in_the_laboratory_eV": 3599, "eV_Å²": {"r²SCAN": 429.0, "ZBL": 426.0}}, "Ru on Ne": {"energy_in_the_laboratory_eV": 18025, "eV_Å²": {"r²SCAN": 2150.0, "ZBL": 2130.0}}}}]}, "electronic_states": {"about": "In r²SCAN. The screening is the energy as a share of the bare nuclei's repulsion. The spin is the excess of electrons with one spin over those with the other, or 2S. Where S² is well over S(S + 1), the determinant mixes several spin states, and its spin needn't be the true ground state's. Other methods' spins are given where their lowest configuration's differs. A dipole is positive if the second atom's end is. The next configuration's energy is over the lowest's, and is given only where one that was run lies within 1 eV. It has to differ in its numbers of σ, π, δ or φ electrons, or of doubly filled orbitals.", "values": [{"distance_Å": 0.2, "screening": 0.261, "electrons": "24 σ, 22 π, 8 δ", "spin": 2, "S²": 2.01, "highest_filled_level_eV": -4.7, "dipole_D": -1.59, "spin_in_other_methods": {"Hartree–Fock": 4}, "next_configuration_eV": 0.77, "starts_tried": 13}, {"distance_Å": 0.25, "screening": 0.202, "electrons": "23 σ, 23 π, 8 δ", "spin": 2, "S²": 2.03, "highest_filled_level_eV": -3.83, "dipole_D": 0.18, "spin_in_other_methods": {"Hartree–Fock": 4, "MP2": 0, "CCSD(T)": 0}, "next_configuration_eV": 0.72, "starts_tried": 18}, {"distance_Å": 0.3, "screening": 0.158, "electrons": "23 σ, 23 π, 8 δ", "spin": 2, "S²": 2.02, "highest_filled_level_eV": -3.97, "dipole_D": 0.0, "spin_in_other_methods": {"LDA": 0, "MP2": 0}, "next_configuration_eV": 0.09, "starts_tried": 16}, {"distance_Å": 0.35, "screening": 0.126, "electrons": "23 σ, 23 π, 8 δ", "spin": 2, "S²": 2.01, "highest_filled_level_eV": -4.31, "dipole_D": 0.42, "spin_in_other_methods": {"LDA": 0}, "next_configuration_eV": 0.3, "starts_tried": 17}, {"distance_Å": 0.4, "screening": 0.103, "electrons": "23 σ, 23 π, 8 δ", "spin": 2, "S²": 2.01, "highest_filled_level_eV": -4.54, "dipole_D": 0.76, "starts_tried": 18}, {"distance_Å": 0.45, "screening": 0.0848, "electrons": "23 σ, 23 π, 8 δ", "spin": 2, "S²": 2.01, "highest_filled_level_eV": -4.18, "dipole_D": 0.85, "next_configuration_eV": 0.95, "starts_tried": 17}, {"distance_Å": 0.5, "screening": 0.0693, "electrons": "24 σ, 22 π, 8 δ", "spin": 2, "S²": 2.21, "highest_filled_level_eV": -5.2, "dipole_D": -0.51, "starts_tried": 12}, {"distance_Å": 0.6, "screening": 0.0452, "electrons": "24 σ, 22 π, 8 δ", "spin": 2, "S²": 2.16, "highest_filled_level_eV": -5.26, "dipole_D": 0.12, "starts_tried": 12}, {"distance_Å": 0.7, "screening": 0.0302, "electrons": "24 σ, 22 π, 8 δ", "spin": 2, "S²": 2.1, "highest_filled_level_eV": -5.03, "dipole_D": -0.67, "starts_tried": 15}, {"distance_Å": 0.8, "screening": 0.0211, "electrons": "24 σ, 22 π, 8 δ", "spin": 2, "S²": 2.01, "highest_filled_level_eV": -4.65, "dipole_D": -2.06, "next_configuration_eV": 0.84, "starts_tried": 17}, {"distance_Å": 0.9, "screening": 0.0152, "electrons": "24 σ, 22 π, 8 δ", "spin": 2, "S²": 2.02, "highest_filled_level_eV": -4.28, "dipole_D": -3.09, "starts_tried": 18}, {"distance_Å": 1.0, "screening": 0.0109, "electrons": "24 σ, 22 π, 8 δ", "spin": 2, "S²": 2.03, "highest_filled_level_eV": -4.48, "dipole_D": -3.4, "starts_tried": 18}, {"distance_Å": 1.1, "screening": 0.00775, "electrons": "24 σ, 22 π, 8 δ", "spin": 2, "S²": 2.02, "highest_filled_level_eV": -4.43, "dipole_D": -3.08, "starts_tried": 16}, {"distance_Å": 1.2, "screening": 0.00547, "electrons": "24 σ, 22 π, 8 δ", "spin": 2, "S²": 2.02, "highest_filled_level_eV": -4.41, "dipole_D": -2.54, "starts_tried": 15}, {"distance_Å": 1.3, "screening": 0.00385, "electrons": "24 σ, 22 π, 8 δ", "spin": 2, "S²": 2.02, "highest_filled_level_eV": -4.38, "dipole_D": -1.96, "next_configuration_eV": 0.41, "starts_tried": 19}, {"distance_Å": 1.4, "screening": 0.00272, "electrons": "24 σ, 23 π, 7 δ", "spin": 2, "S²": 2.01, "highest_filled_level_eV": -3.89, "dipole_D": -1.82, "next_configuration_eV": 0.04, "starts_tried": 22}, {"distance_Å": 1.5, "screening": 0.0019, "electrons": "24 σ, 23 π, 7 δ", "spin": 2, "S²": 2.01, "highest_filled_level_eV": -3.98, "dipole_D": -1.39, "next_configuration_eV": 0.27, "starts_tried": 22}, {"distance_Å": 1.6, "screening": 0.00135, "electrons": "24 σ, 23 π, 7 δ", "spin": 2, "S²": 2.01, "highest_filled_level_eV": -3.88, "dipole_D": -1.07, "spin_in_other_methods": {"Hartree–Fock": 4}, "next_configuration_eV": 0.13, "starts_tried": 24}, {"distance_Å": 1.8, "screening": 0.000731, "electrons": "24 σ, 23 π, 7 δ", "spin": 4, "S²": 6.0, "highest_filled_level_eV": -3.85, "dipole_D": -3.01, "spin_in_other_methods": {"LDA": 2, "ωB97M-V": 2}, "next_configuration_eV": 0.11, "starts_tried": 26}, {"distance_Å": 2.0, "screening": 0.000367, "electrons": "24 σ, 23 π, 7 δ", "spin": 4, "S²": 6.0, "highest_filled_level_eV": -4.14, "dipole_D": -2.31, "next_configuration_eV": 0.15, "starts_tried": 24}, {"distance_Å": 2.2, "screening": 0.000191, "electrons": "24 σ, 23 π, 7 δ", "spin": 4, "S²": 6.0, "highest_filled_level_eV": -4.17, "dipole_D": -1.75, "next_configuration_eV": 0.14, "starts_tried": 27}, {"distance_Å": 2.4, "screening": 0.000102, "electrons": "24 σ, 23 π, 7 δ", "spin": 4, "S²": 6.0, "highest_filled_level_eV": -4.19, "dipole_D": -1.29, "next_configuration_eV": 0.1, "starts_tried": 27}, {"distance_Å": 2.6, "screening": 5.42e-05, "electrons": "24 σ, 23 π, 7 δ", "spin": 4, "S²": 6.0, "highest_filled_level_eV": -4.21, "dipole_D": -0.93, "next_configuration_eV": 0.07, "starts_tried": 26}, {"distance_Å": 2.8, "screening": 2.74e-05, "electrons": "24 σ, 23 π, 7 δ", "spin": 4, "S²": 6.0, "highest_filled_level_eV": -4.23, "dipole_D": -0.65, "next_configuration_eV": 0.04, "starts_tried": 27}, {"distance_Å": 3.0, "screening": 1.22e-05, "electrons": "24 σ, 23 π, 7 δ", "spin": 4, "S²": 6.0, "highest_filled_level_eV": -4.25, "dipole_D": -0.44, "next_configuration_eV": 0.03, "starts_tried": 27}]}, "convergence_with_the_basis": [{"distance_Å": 0.3, "r²SCAN_eV": {"double_zeta": 3354.0, "triple_zeta": 3333.2, "quadruple_zeta": 3331.4}, "triple_over_quadruple_in_%": 0.1}, {"distance_Å": 0.7, "r²SCAN_eV": {"double_zeta": 277.2, "triple_zeta": 273.7, "quadruple_zeta": 273.1}, "triple_over_quadruple_in_%": 0.2}, {"distance_Å": 1.2, "r²SCAN_eV": {"double_zeta": 29.44, "triple_zeta": 28.89, "quadruple_zeta": 28.83}, "triple_over_quadruple_in_%": 0.2}, {"distance_Å": 1.8, "r²SCAN_eV": {"double_zeta": 2.586, "triple_zeta": 2.572, "quadruple_zeta": 2.571}, "triple_over_quadruple_in_%": 0.0}], "against_VASP": {"about": "How close VASP's PAW files can come. These are other runs than those above: r²SCAN without spin and with Fermi smearing of 0.3 eV, for the pair and its atoms, so that both codes treat spin and occupations alike. The values are free energies. VASP had its PBE-made files, a cubic box of 11 Å and the stated cutoff. Its error is against PySCF with all electrons, and includes those of its frozen cores, its overlapping spheres, its cutoff and its box, and that of PySCF's basis. The box's reached 3.5% in tests with Cs, at 3 eV. VASP's error is given as a percentage only where the all-electron repulsion is over 3 eV. A null is a run that didn't converge or finish, as VASP's may not where its spheres overlap far.", "values": [{"distance_Å": 0.8, "all_electrons_eV": 166.0, "VASP_eV": {"Ne and Ru at 400 eV": 116.1, "Ne and Ru_pv at 400 eV": 182.2, "Ne_GW and Ru_sv_GW at 900 eV": 217.3}, "error_in_%": {"Ne and Ru at 400 eV": -30.1, "Ne and Ru_pv at 400 eV": 9.7, "Ne_GW and Ru_sv_GW at 900 eV": 30.9}}, {"distance_Å": 0.9, "all_electrons_eV": 105.5, "VASP_eV": {"Ne and Ru at 400 eV": 69.87, "Ne and Ru_pv at 400 eV": 108.5, "Ne_GW and Ru_sv_GW at 900 eV": 127.1}, "error_in_%": {"Ne and Ru at 400 eV": -33.8, "Ne and Ru_pv at 400 eV": 2.9, "Ne_GW and Ru_sv_GW at 900 eV": 20.5}}, {"distance_Å": 1.0, "all_electrons_eV": 68.07, "VASP_eV": {"Ne and Ru at 400 eV": 42.87, "Ne and Ru_pv at 400 eV": 64.62, "Ne_GW and Ru_sv_GW at 900 eV": 75.71}, "error_in_%": {"Ne and Ru at 400 eV": -37.0, "Ne and Ru_pv at 400 eV": -5.1, "Ne_GW and Ru_sv_GW at 900 eV": 11.2}}, {"distance_Å": 1.1, "all_electrons_eV": 43.85, "VASP_eV": {"Ne and Ru at 400 eV": 27.46, "Ne and Ru_pv at 400 eV": 39.51, "Ne_GW and Ru_sv_GW at 900 eV": 46.38}, "error_in_%": {"Ne and Ru at 400 eV": -37.4, "Ne and Ru_pv at 400 eV": -9.9, "Ne_GW and Ru_sv_GW at 900 eV": 5.8}}, {"distance_Å": 1.2, "all_electrons_eV": 28.02, "VASP_eV": {"Ne and Ru at 400 eV": 18.64, "Ne and Ru_pv at 400 eV": 25.22, "Ne_GW and Ru_sv_GW at 900 eV": 28.94}, "error_in_%": {"Ne and Ru at 400 eV": -33.5, "Ne and Ru_pv at 400 eV": -10.0, "Ne_GW and Ru_sv_GW at 900 eV": 3.3}}, {"distance_Å": 1.3, "all_electrons_eV": 17.7, "VASP_eV": {"Ne and Ru at 400 eV": 13.15, "Ne and Ru_pv at 400 eV": 16.57, "Ne_GW and Ru_sv_GW at 900 eV": 18.11}, "error_in_%": {"Ne and Ru at 400 eV": -25.7, "Ne and Ru_pv at 400 eV": -6.4, "Ne_GW and Ru_sv_GW at 900 eV": 2.3}}, {"distance_Å": 1.4, "all_electrons_eV": 11.03, "VASP_eV": {"Ne and Ru at 400 eV": 9.255, "Ne and Ru_pv at 400 eV": 10.85, "Ne_GW and Ru_sv_GW at 900 eV": 11.25}, "error_in_%": {"Ne and Ru at 400 eV": -16.1, "Ne and Ru_pv at 400 eV": -1.6, "Ne_GW and Ru_sv_GW at 900 eV": 2.1}}, {"distance_Å": 1.5, "all_electrons_eV": 6.782, "VASP_eV": {"Ne and Ru at 400 eV": 6.305, "Ne and Ru_pv at 400 eV": 6.926, "Ne_GW and Ru_sv_GW at 900 eV": 6.916}, "error_in_%": {"Ne and Ru at 400 eV": -7.0, "Ne and Ru_pv at 400 eV": 2.1, "Ne_GW and Ru_sv_GW at 900 eV": 2.0}}, {"distance_Å": 1.6, "all_electrons_eV": 4.134, "VASP_eV": {"Ne and Ru at 400 eV": 4.099, "Ne and Ru_pv at 400 eV": 4.285, "Ne_GW and Ru_sv_GW at 900 eV": 4.207}, "error_in_%": {"Ne and Ru at 400 eV": -0.8, "Ne and Ru_pv at 400 eV": 3.7, "Ne_GW and Ru_sv_GW at 900 eV": 1.8}}, {"distance_Å": 1.8, "all_electrons_eV": 1.529, "VASP_eV": {"Ne and Ru at 400 eV": 1.572, "Ne and Ru_pv at 400 eV": 1.585, "Ne_GW and Ru_sv_GW at 900 eV": 1.545}}, {"distance_Å": 2.0, "all_electrons_eV": 0.594, "VASP_eV": {"Ne and Ru at 400 eV": 0.613, "Ne and Ru_pv at 400 eV": 0.62, "Ne_GW and Ru_sv_GW at 900 eV": 0.597}}]}, "run_times": ["a free atom's levels in PySCF, in r²SCAN and then Hartree–Fock, to choose its frozen core, 2 runs (1 atoms): 2 to 31 s each on 16 vCPUs (AMD EPYC).", "all-electron runs of a free atom in PySCF: a search of its configurations in r²SCAN, and then LDA, PBE0, ωB97M-V, Hartree–Fock, MP2 and CCSD(T), 2 runs (1 atoms): 15 to 191 s each on 16 vCPUs (AMD EPYC).", "all-electron runs of the pair at each distance in PySCF: a search of its configurations in r²SCAN, and then LDA, PBE0, ωB97M-V, Hartree–Fock, MP2 and CCSD(T) (2 atoms): 3,853 s on 32 vCPUs (AMD EPYC).", "a search of the pair's configurations, in all-electron Hartree–Fock in PySCF (2 atoms): 1,962 s on 16 vCPUs (AMD EPYC).", "all-electron runs of a free atom in PySCF, from each high-spin filling of its s and d orbitals: r²SCAN, LDA, PBE0, ωB97M-V, Hartree–Fock, MP2 and CCSD(T) (1 atoms): 542 s on 16 vCPUs (AMD EPYC).", "all-electron r²SCAN single points without spin in PySCF, of the pair and its atoms (2 atoms): 53 s on 16 vCPUs (AMD EPYC)."]}